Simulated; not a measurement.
{"step": "CH3N(CH3)CH2CH2NCH3* → CH3N(CH3)CH2CHNCH3* + H*", "face": "NiAl(100)", "about": "Part of a network of reactions for the thermal atomic layer deposition of NiAl on itself. The slab was cut from the crystal at rev-vdW-DF2's lattice (a = 2.881 Å), and is 8.6 Å thick, with its lowest 57% of atoms held and Al outermost. In rev-vdW-DF2 its surface energy is 26% above that of the lowest face that was tried, (110), at chemical potentials midway between those of the film's equilibria with its two neighbouring solids. In rev-vdW-DF2's tests of this slab with Cl, CO and an adatom, a finer k-mesh than the energies' moved an energy of adsorption by up to 0.02 eV (1.4%), a wider cell (where the site was the same) by 0.007 eV (0.4%), and more held layers by 0.03 eV (1.9%), where the percentages are of those energies' mean size.", "method": "Plane-wave PAW DFT in our DFT code. rev-vdW-DF2 made the structures and vibrations, from starts that learned potentials proposed, and r²SCAN+rVV10, optB88-vdW and RPBE are single points on those structures. optB88-vdW is close kin to rev-vdW-DF2, so their agreement shows little, and RPBE has no dispersion, so it binds large fragments too weakly. A star marks what is adsorbed. Each fragment is alone in its cell on a clean face, where a film that grows is crowded and rough. Energies are electronic, with no zero-point energy unless they say so. The slab is Al48Ni36, with its lowest 48 atoms held, in a cell of 1.00 nm² by 25 Å, with a dipole correction. Its k-mesh is 2×2 shifted for structures and 3×3 shifted for energies, which are extrapolated from a Gaussian smearing of 0.2 eV. Each energy had a search for lower electronic states. rev-vdW-DF2's also tested for a magnet, and the other methods have spin only where it found one. Wavenumbers are with the slab held still, so by the reduced mass the stretch of a bond to one of its atoms is too low, by up to about half where that atom is much the lighter. Reactants and products are each at their lowest found, and apart, from runs that aren't among those timed here. Atoms count as bonded within 1.22 times the sum of their covalent radii plus 0.1 Å, and hollows of different stacking aren't told apart.", "search": "The learned potential PET-MAD began 18 scans and 40 guesses with the bonds half made, and refined the lowest, which it also tried at 24 other places. Another learned potential climbed from 32 copies of the lowest tops. DFT tried 2 of the lowest paths, and a lower one may exist. Moves between sites and conformers are taken to be faster than the step. One calculator jumped between all these structures, which is the likely cause of any warning on its trajectory's energy.", "known_errors": ["Against 15 barriers of small molecules on Ru, Rh, Ir and NiAl, derived from measurements (three are those of functionals that match molecular beams, one of them RPBE), the mean absolute error was 0.41 eV (46% of the mean size) in rev-vdW-DF2, 0.50 (55%) in r²SCAN+rVV10, 0.35 (39%) in optB88-vdW and 0.16 (18%) in RPBE. On average rev-vdW-DF2 put the 7 from the gas 0.56 eV (77%) too low, the 5 splittings on the surface 0.29 eV (31%) too low and the 3 recombinations 0.28 eV (22%) too high. In rev-vdW-DF2, 29 differences between them of over 0.2 eV (0.87 on average) were 58% off, and 86% had the right sign. So rev-vdW-DF2 missed our pass mark (0.2 eV and 25%, with differences under 50% off and 85% right in sign). RPBE met it. Trends between faces are barely tested. No measured case had a halogen, a precursor or a large ligand, or was on Mo or a silicide.", "A random 162 steps were searched again on PET-MAD alone, about three times as hard and from another seed. In rev-vdW-DF2 its top was over 0.1 eV lower (about 14% of a typical barrier) in 24, and that much higher in 11. Only 10 of the lower ones were converged saddles that lead to the products, and those were at most 0.5 eV lower.", "As a test of the program alone, VASP made r²SCAN+rVV10 single points on the same structures for 1099 steps of smaller fragments without spin. Its barriers differed from our DFT code's by a mean 0.004 eV (0.6% of their mean size), and by at most 0.03."], "outcome": "The top is a saddle that was converged on DFT's forces, with a negative curvature along its mode. DFT relaxations from its two sides gave the structures before and after it. Those could stop at 0.05 eV/Å, so either may be a shelf and no true minimum.", "top_above_the_reactants_eV": {"rev-vdW-DF2": 0.88, "r²SCAN+rVV10": 0.95, "optB88-vdW": 0.86, "RPBE": 0.89, "range": "0.09 eV, 10% of their mean size (0.09 eV without RPBE)"}, "reaction_energy_eV": {"rev-vdW-DF2": -0.66, "r²SCAN+rVV10": -0.72, "optB88-vdW": -0.74, "RPBE": -0.53, "range": "0.21 eV, 32% of their mean size (0.08 eV without RPBE)", "signs": "agree"}, "rates": {"about": "By transition-state theory, at kT/h over the highest in free energy of the top and the two sides, with no tunnelling, diffusion or count of equivalent paths. Where two fragments meet, a constant is per site, and is to be multiplied by both coverages. The adsorbate's atoms vibrate harmonically on a rigid slab, with imaginary modes and those under 50 cm⁻¹ raised to that, which understates the entropy of what is loosely bound.", "°C": [200, 300, 400], "forward": {"rev-vdW-DF2_zero_point_change_to_the_top_eV": -0.19, "rev-vdW-DF2_prefactor_over_the_top_at_300_°C_per_s": "1.1e+13", "log10_rate_constant_per_s": {"rev-vdW-DF2": [5.7, 7.0, 8.0], "r²SCAN+rVV10": [4.9, 6.4, 7.5], "optB88-vdW": [5.8, 7.2, 8.1], "RPBE": [5.5, 6.9, 7.9], "range": [0.9, 0.8, 0.6], "range_without_RPBE": [0.9, 0.8, 0.6]}}, "backward": {"rev-vdW-DF2_zero_point_change_to_the_top_eV": -0.04, "rev-vdW-DF2_prefactor_over_the_top_at_300_°C_per_s": "1.5e+13", "log10_rate_constant_per_s": {"rev-vdW-DF2": [-2.9, 0.0, 2.0], "r²SCAN+rVV10": [-4.3, -1.2, 1.0], "optB88-vdW": [-3.5, -0.5, 1.5], "RPBE": [-1.6, 1.0, 2.9], "range": [2.7, 2.2, 1.9], "range_without_RPBE": [1.4, 1.2, 1.0]}}}, "in_rev-vdW-DF2": {"apart": {"CH3N(CH3)CH2CH2NCH3*": "N to 2 Al; N to 1 Al", "CH3N(CH3)CH2CHNCH3*": "N to 2 Al; C to 1 Al; N to 1 Al", "H*": "H to 1 Al"}, "along_the_path": {"before": {"eV_against_the_top_on_the_structures_mesh": -0.59, "parting_C6–H7_Å": 1.12, "bonded": "N to 1 Al (×2)"}, "top": {"eV_against_the_top_on_the_structures_mesh": 0.0, "parting_C6–H7_Å": 1.79, "bonded": "N to 1 Al (×2); H to 1 Al"}, "after": {"eV_against_the_top_on_the_structures_mesh": -0.16, "parting_C6–H7_Å": 2.77, "bonded": "N to 1 Al (×2); H to 1 Al"}}, "at_the_top": {"bonds_to_the_slab_Å": {"N5–Al(s)": [1.95], "H7–Al(s)": [1.71], "N12–Al(s)": [2.17]}, "own_bonds_Å": {"C1–N5": 1.47, "N5–C6": 1.34, "C6–C9": 1.5, "C9–N12": 1.5, "N12–C13": 1.49, "N12–C17": 1.49}, "bader_charge_e": -1.28, "bader_charges_e": {"C1": 0.29, "N5": -1.34, "C6": 0.5, "C9": 0.26, "N12": -1.1, "C13": 0.26, "C17": 0.26}, "work_function_eV": {"clean": 4.22, "with_it": 2.9}, "largest_move_of_a_slab_atom_Å": 0.16, "wavenumbers_cm-1": "509i 82 96 104 145 176 182 215 240 252 280 323 341 347 407 451 474 531 651 730 802 835 878 947 988 1014 1053 1078 1080 1116 1140 1161 1205 1250 1278 1326 1362 1373 1376 1381 1407 1418 1423 1425 1431 1440 1446 1457 2582 2875 2896 2908 2912 2930 2968 2972 2989 3004 3007 3058", "structure_Å": "C1 0.00 0.00 2.73; H2 1.06 0.33 2.72; H3 -0.32 -0.13 3.78; H4 -0.07 -0.98 2.23; N5 -0.88 0.97 2.05; C6 -0.92 2.14 2.70; H7 0.22 3.18 1.79; H8 -0.30 2.22 3.60; C9 -2.07 3.09 2.71; H10 -2.16 3.47 3.75; H11 -1.87 4.00 2.08; N12 -3.43 2.60 2.29; C13 -3.78 1.32 2.96; H14 -4.83 1.09 2.74; H15 -3.65 1.43 4.05; H16 -3.14 0.51 2.59; C17 -4.39 3.62 2.80; H18 -4.14 4.61 2.39; H19 -5.41 3.35 2.48; H20 -4.35 3.65 3.90; Al(s) -1.13 0.87 0.12; Al(s) 0.46 3.38 0.11; Al(s) -3.53 2.53 0.12"}}, "run_times": ["a search for a fragment's poses with the learned potential PET-MAD (104 atoms): 884 s on 16 vCPUs (AMD EPYC).", "a search for a step's saddles with the learned potential PET-MAD (104 atoms): 764 s on 16 vCPUs (AMD EPYC).", "rev-vdW-DF2 search for a saddle and its ends in our DFT code, with the learned potential PET-MAD choosing the steps (104 atoms): 566 s on 16 vCPUs (AMD EPYC).", "rev-vdW-DF2 relaxation of a slab in our DFT code (84 atoms): 53 s on 16 vCPUs (Intel Xeon).", "rev-vdW-DF2 single point on a slab in our DFT code, with a search for lower electronic states, 3 runs (84 to 104 atoms): 25 to 516 s each on 16 vCPUs (AMD EPYC, Intel Xeon).", "r²SCAN+rVV10 single point on a slab in our DFT code, with a search for lower electronic states, 2 runs (84 to 104 atoms): 214 to 378 s each on 16 vCPUs (Intel Xeon).", "optB88-vdW single point on a slab in our DFT code, with a search for lower electronic states, 2 runs (84 to 104 atoms): 37 to 42 s each on 16 vCPUs (AMD EPYC).", "RPBE single point on a slab in our DFT code, with a search for lower electronic states, 2 runs (84 to 104 atoms): 42 to 58 s each on 16 vCPUs (Intel Xeon).", "searches for saddles and their ends with a learned potential, and not DFT (104 atoms): 22 s on one shared H100.", "rev-vdW-DF2 force constants of an adsorbate by finite differences in our DFT code, 4 runs (104 atoms): 433 to 712 s each on 16 vCPUs (AMD EPYC, Intel Xeon)."]}